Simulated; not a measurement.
{"formula": "Au4Br3Cl", "space_group": "Cmm2", "property": "Bader charges", "method": {"name": "r²SCAN+rVV10, with Bader's analysis of the density", "program": "our DFT code", "known_error": "In our tests on over 100 crystals, our DFT code's and VASP's mean charges of an element differed by 0.01 e in the median, and by about 0.3 e at most, in perchlorates, where our DFT code's match a calculation with all the electrons."}, "notes": ["Sites are numbered by element in the order of the structure's list, and are given only where an element's atoms differ by 0.05 e or more.", "A Bader charge is not an oxidation state: in a salt it's usually smaller, and in an alloy it also counts how the atoms share the space.", "Our own script averages the atoms' charges, and gives any maximum of the density on a bond between two like atoms of a non-metal or metalloid to those atoms.", "The values leave out spin–orbit coupling.", "The remaining notes are on the crystal's structure and ground state.", "In our tests on compounds of Rh, Ir, Pd, Pt or Au with oxygen or a halogen, the gap in r²SCAN+rVV10 was typically 30 to 50% narrower than HSE06's, which may itself be too wide."], "structure": {"cell": {"a": 5.888, "b": 5.912, "c": 12.176}, "sites": [["Au", "4d", 0.2505, 0, 0], ["Au", "4e", 0, 0.2503, 0.4865], ["Br", "2a", 0, 0, 0.163], ["Br", "2a", 0, 0, 0.6481], ["Br", "2b", 0, 0.5, 0.8361], ["Cl", "2b", 0, 0.5, 0.3357]], "relaxed_in": "r²SCAN+rVV10", "starting_structure": "a calculated one from the Open Quantum Materials Database"}, "values": {"mean_charges_e": {"Au": 0.24, "Br": -0.2, "Cl": -0.35}, "charges_of_unlike_sites_e": {"Au1": 0.21, "Au2": 0.27}, "mean_basin_volumes_Å3": {"Au": 23.1, "Br": 31.0, "Cl": 26.2}}, "ground_state": {"method": "r²SCAN+rVV10", "program": "our DFT code", "energy_above_hull_meV_per_atom": 12, "magnetic_order": "none"}, "run_times": {"this_property": ["Our DFT code, r²SCAN+rVV10 single point with Bader charges (8 atoms, 196 k-points): 19 s on 4 vCPUs (AMD EPYC)."]}}